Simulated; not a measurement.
{"subject": "Segregation of Ni to the coincidence interface of Mo(110) with two sheets of graphene", "series": ["Guests at the coincidence interface of Mo(110) with two sheets of graphene, in which the guest changes", "Ni at the interfaces of Mo (bcc), in which the other material or the faces that meet changes"], "method": "Plane-wave PAW r²SCAN+rVV10, at a cutoff of 480 eV, with no spin–orbit coupling, zero-point energy or entropy. The periodic cell has 184 sites and one guest for every 1.12 nm² of the interface, 10.4 Å from its images. Its size is fixed, and its second interface, whose atoms are held, is 13.3 Å away across the Mo. The learned potential PET-MAD proposed forms at the interface from 47 starts. r²SCAN+rVV10 relaxed 6 of those forms, mostly the likeliest to be lowest. The perfect crystal, in a cell of 128 sites, was searched likewise. The starts had the guest both on sites and in holes, and an atom that it replaces goes to the perfect crystal. A guest beside a vacancy wasn't tried, and a large one may lie lower there. Nor was it tried on the sites of the C or inside that, where it may lie lower. Relaxations ran to 0.015 eV/Å, looser than the program's default, on 4 k-points with a Gaussian smearing of 0.25 eV. Each energy is a single point on 28 k-points, at a smearing of 0.15 eV, with a search for lower electronic states, extrapolated to no smearing. In those the program solves a few k-points and interpolates to the rest, which isn't its default, and the search's trials take a coarser mesh. The other cells' meshes are about as dense. The other methods are such single points on r²SCAN+rVV10's lowest structures, scaled to their own volume of Mo: rev-vdW-DF2 (390 eV, lengths × 1.0015) and RPBE+D4 (390 eV, lengths × 0.9959). Neighbours are an element's atoms up to 1.25 times as far as its nearest. A segregation energy is a form's energy less that of the guest's lowest form in the perfect crystal, so a negative one means that the interface binds it. Whether the guest would dissolve or precipitate isn't tested.", "known_errors": "In our tests on 6 cases at interfaces, twice the area moved the lowest segregation energy by 0.04 eV on average (8% of the mean size, and at most 0.11 eV), and the change in the work of separation by 0.07 eV on average (8% of the mean size, and at most 0.18 eV). Harder searches on other potentials found a form over 0.05 eV lower, in the bulk or at the interface, in none of 20 random cases, and on the faces in 4 of 20. None of those tests had a compound wire or SiO2. ", "lab_check": "Too few measurements could be compared to pass or fail our segregation energies at interfaces. Against the only one, a loosely measured enthalpy at Al's interface with Al₂O₃, r²SCAN bound the guest too weakly, by 57% of the measured size.", "clean_interface": {"method": "r²SCAN+rVV10", "surface_cells_of_wire_and_partner": [16, 22], "angle_between_their_shortest_lattice_vectors_deg": 6.2, "wire_strain_percent": 0, "partner_principal_strains_percent": [-0.1, -2.6], "wire_thickness_A": 13.3, "partner_thickness_A": 5.9, "wire_atoms_in_a_full_layer": 16, "wire_atoms_added_at_the_interface": 0, "wires_outer_layers": [{"atoms": 16, "spacing_from_the_partners_first_layer_A": 2.43}], "pairs_across_the_interface": {"Mo-C": {"shortest_A": 2.25, "within_2.76_A": {"pairs_per_nm2": 33.1, "mean_A": 2.51}}}, "work_of_separation_J_m2": 0.99, "work_of_parting_one_layer_within_the_wire_J_m2": 6.68, "found_by": "learned potentials' searches over translations and the number of the wire's atoms, with the lowest forms relaxed in r²SCAN+rVV10. The orientation and termination were chosen, and the interface was kept sharp."}, "doubts": ["Some of these results are doubtful; see the notes after them."], "in_the_perfect_crystal": [{"form": "in place of Mo", "r²SCAN+rVV10": {"site_without_the_guest": {"neighbours": "14 Mo at a mean 2.90 Å", "Voronoi_volume_A3": 15.5}, "guest_to_neighbours_A": {"Mo": [2.73, 2.73, 2.73, 2.73, 2.73, 2.73, 2.73, 2.73, 3.09, 3.09, 3.09, 3.09, 3.09, 3.09]}, "guest_Voronoi_volume_A3": 15.4, "largest_move_of_the_host_A": 0.06, "guest_Bader_charge_e": -0.46}}], "at_the_interface": [{"form": "in place of Mo, 1.3 Å from the plane", "such_places_per_nm2": 0.89, "r²SCAN+rVV10": {"site_without_the_guest": {"neighbours": "4 C at a mean 2.54 Å and 10 Mo at a mean 2.87 Å", "Voronoi_volume_A3": 14.3}, "guest_to_neighbours_A": {"C": [2.11, 2.17], "Mo": [2.59, 2.63, 2.69, 2.73, 2.74, 2.77, 2.96, 2.99, 3.08, 3.17]}, "guest_Voronoi_volume_A3": 13.4, "largest_move_of_the_host_A": 0.4, "guest_Bader_charge_e": -0.26, "segregation_energy_eV": -1.01}}, {"form": "in place of Mo, 1.2 Å from the plane", "such_places_per_nm2": 0.89, "r²SCAN+rVV10": {"site_without_the_guest": {"neighbours": "10 Mo at a mean 2.86 Å and 9 C at a mean 3.31 Å", "Voronoi_volume_A3": 16.4}, "guest_to_neighbours_A": {"Mo": [2.49, 2.49, 2.71, 2.73, 2.75, 2.77, 2.84, 2.87], "C": [3.31, 3.32, 3.38, 3.47, 3.53, 3.64, 3.76, 3.77, 3.9, 4.02, 4.12]}, "guest_Voronoi_volume_A3": 16.3, "largest_move_of_the_host_A": 0.08, "guest_Bader_charge_e": -0.49, "segregation_energy_eV": -0.99}}, {"form": "in place of Mo, 1.3 Å from the plane (the tightest site)", "such_places_per_nm2": 0.89, "r²SCAN+rVV10": {"site_without_the_guest": {"neighbours": "3 C at a mean 2.43 Å and 10 Mo at a mean 2.87 Å", "Voronoi_volume_A3": 14.2}, "guest_to_neighbours_A": {"C": [2.08, 2.19], "Mo": [2.56, 2.66, 2.7, 2.72, 2.73, 2.75, 2.97, 2.99, 3.05]}, "guest_Voronoi_volume_A3": 13.4, "largest_move_of_the_host_A": 0.43, "guest_Bader_charge_e": -0.26, "segregation_energy_eV": -0.98}}, {"form": "in place of Mo, 1.2 Å from the plane (the roomiest site)", "such_places_per_nm2": 0.89, "r²SCAN+rVV10": {"site_without_the_guest": {"neighbours": "10 Mo at a mean 2.86 Å and 10 C at a mean 3.43 Å", "Voronoi_volume_A3": 16.6}, "guest_to_neighbours_A": {"Mo": [2.48, 2.5, 2.72, 2.73, 2.75, 2.76, 2.84, 2.86], "C": [3.36, 3.37, 3.4, 3.41, 3.58, 3.59, 3.84, 3.85, 3.88, 3.9, 4.19]}, "guest_Voronoi_volume_A3": 16.3, "largest_move_of_the_host_A": 0.1, "guest_Bader_charge_e": -0.49, "segregation_energy_eV": -0.97}}, {"form": "in place of Mo, 1.2 Å from the plane", "such_places_per_nm2": 0.89, "r²SCAN+rVV10": {"site_without_the_guest": {"neighbours": "4 C at a mean 2.57 Å and 10 Mo at a mean 2.87 Å", "Voronoi_volume_A3": 14.5}, "guest_to_neighbours_A": {"C": [2.12, 2.28], "Mo": [2.6, 2.61, 2.7, 2.71, 2.76, 2.79, 2.96, 2.99, 3.11, 3.13]}, "guest_Voronoi_volume_A3": 13.6, "largest_move_of_the_host_A": 0.36, "guest_Bader_charge_e": -0.27, "segregation_energy_eV": -0.91}}, {"form": "in place of Mo, 1.3 Å from the plane", "such_places_per_nm2": 0.89, "r²SCAN+rVV10": {"site_without_the_guest": {"neighbours": "3 C at a mean 2.44 Å and 10 Mo at a mean 2.87 Å", "Voronoi_volume_A3": 14.3}, "guest_to_neighbours_A": {"C": [2.07, 2.27], "Mo": [2.57, 2.65, 2.71, 2.72, 2.73, 2.75, 2.96, 3.0, 3.06]}, "guest_Voronoi_volume_A3": 13.5, "largest_move_of_the_host_A": 0.34, "guest_Bader_charge_e": -0.26, "segregation_energy_eV": -0.89}}], "lowest_form": {"segregation_energy_eV": {"r²SCAN+rVV10": -1.01, "rev-vdW-DF2": -0.88, "RPBE+D4": -0.92}, "agreement": "The methods agree on the sign. In r²SCAN+rVV10, rev-vdW-DF2 and RPBE+D4 the interface binds the guest. They span 0.13 eV, or 13% of the largest."}, "cohesion": {"method": "The cell is parted between its two materials by 13 Å of vacuum, with a dipole correction, and relaxed. The change in the work of separation is the guest's energy on the faces less that in its lowest form at the interface (Rice and Wang's measure), so a positive one strengthens it and a negative one embrittles it. This is ideal brittle parting, with no plasticity, and it matters only as far as the guest gathers there. r²SCAN+rVV10 relaxed 6 of the potential's forms on the faces. The two materials stay joined at the cell's second interface.", "lab_check": "This sort missed its lab check, of the sign of a guest's effect on adhesion. With the guest in the lowest form that counted on either face, r²SCAN (in some cases r²SCAN+rVV10) had the right sign in 12 of 13 cases where it lowers a measured adhesion, and in 6 of 11 where it raises one (3 of 11 before we found values on oxides' faces unsound, and stopped counting them). With the guest kept on the wire's face those were 9 of 13 and 9 of 11. Most of the measurements are loose, and a bare face can be far more reactive than a real one.", "doubts": ["Some of these results are doubtful; see the notes after them."], "with_the_guest_on_the_face_of_the_wire": {"form": "in place of Mo, 0.2 Å beneath the outermost plane of the face of Mo", "r²SCAN+rVV10": {"site_without_the_guest": {"neighbours": "10 Mo at a mean 2.86 Å"}, "guest_to_neighbours_A": {"Mo": [2.54, 2.54, 2.75, 2.75, 2.75, 2.75, 2.9, 2.9, 3.1, 3.1]}, "largest_move_of_the_host_A": 0.16, "guest_Bader_charge_e": -0.56, "change_in_work_function_eV": -0.04, "segregation_energy_eV": -0.85}, "change_in_work_of_separation_eV_per_guest": {"r²SCAN+rVV10": 0.16, "rev-vdW-DF2": 0.08, "RPBE+D4": 0.06}, "at_this_coverage": {"r²SCAN+rVV10": {"J_m2": 0.02, "percent_of_the_clean_work": 2.3}}, "agreement": "The methods agree on the sign. In r²SCAN+rVV10, rev-vdW-DF2 and RPBE+D4 it raises the work of separation of the interface. They span 0.10 eV, or 62% of the largest."}, "with_the_guest_on_the_face_of_the_other_material": {"form": "added, 1.3 Å beyond the outermost plane of the face of C", "r²SCAN+rVV10": {"guest_to_neighbours_A": {"C": [2.05, 2.07, 2.1, 2.11, 2.13, 2.13]}, "largest_move_of_the_host_A": 0.27, "guest_Bader_charge_e": 0.47, "change_in_work_function_eV": -0.46, "segregation_energy_eV": 2.77}, "change_in_work_of_separation_eV_per_guest": {"r²SCAN+rVV10": 3.79, "rev-vdW-DF2": 3.54, "RPBE+D4": 4.11}, "at_this_coverage": {"r²SCAN+rVV10": {"J_m2": 0.54, "percent_of_the_clean_work": 54.9}}, "agreement": "The methods agree on the sign. In r²SCAN+rVV10, rev-vdW-DF2 and RPBE+D4 it raises the work of this parting, which isn't the easiest. They span 0.57 eV, or 14% of the largest."}, "notes_on_the_results": {"doubts": ["The host's moves on the faces count from a stored cell, which moves by up to 0.3 Å with no guest.", "In RPBE+D4, on the faces, the program questioned a state or an energy (dispersion_reference_change)."]}}, "structure": {"about": "The lowest form at the interface, relaxed in r²SCAN+rVV10, in Å, from the guest outwards. The interface is normal to z.", "cell": [[1.815, 10.267, 0.0], [-9.982, 5.133, 0.0], [1.536, -0.864, 19.158]], "atoms": "Ni 0.00 0.00 0.00; C 0.01 0.67 2.00; C -0.40 -0.68 2.02; Mo -0.86 -1.30 -2.07; Mo 1.00 1.31 -2.06; Mo -2.69 -0.01 0.05; Mo -0.84 2.59 0.08; Mo 0.99 -2.55 0.17; C 1.41 0.98 2.17; Mo 2.77 0.05 0.14; C -0.99 1.66 2.17; C 0.58 -1.68 2.32; Mo -1.72 1.27 -2.05; C -1.80 -0.98 2.15; Mo 1.85 -1.26 -1.98; Mo -1.75 -2.54 0.08; Mo 1.87 2.55 0.15; C 1.95 -1.38 2.35; C 2.36 -0.04 2.38; C -2.39 1.36 2.15; C -2.79 0.02 2.28; C 1.79 2.31 2.46; C -0.59 2.99 2.31; C 0.19 -3.00 2.51; C -2.20 -2.31 2.36; C 0.80 3.30 2.34; C -1.21 -3.30 2.41; Mo 0.07 0.00 -4.26; Mo -3.60 -1.29 -2.04; Mo 0.06 -3.83 -2.05; Mo -3.53 2.56 0.09; Mo 0.08 3.87 -2.06; Mo 3.71 1.30 -2.02; Mo 3.73 -2.56 0.19; C 3.71 0.29 2.60; C 2.91 -2.41 2.55; C -3.38 2.37 2.34; C -4.18 -0.29 2.50; C -1.59 4.00 2.32; C 3.13 2.60 2.85; Mo -2.67 0.01 -4.27; C 1.14 -4.00 2.85; Mo -0.85 2.58 -4.27; Mo 0.98 -2.57 -4.26; Mo 2.80 0.00 -4.26; Mo -2.66 -3.85 -2.04; Mo -4.50 1.29 -2.04; Mo -2.65 3.86 -2.06; C -3.59 -2.61 2.55; Mo 2.77 -3.85 -2.00; Mo -4.49 -2.55 0.18; Mo 4.60 -1.27 -2.00; Mo 2.80 3.88 -2.03; Mo -0.81 -5.13 0.12; Mo 4.60 2.56 0.10; C 4.10 1.60 2.91; Mo -1.76 -2.56 -4.28; C -2.98 3.71 2.35; Mo 1.88 2.57 -4.26; C 2.51 -3.70 2.91; C 4.27 -2.07 2.48; C 4.67 -0.73 2.56; Mo -5.39 0.03 0.19; C 1.20 4.64 2.52; Mo -1.75 5.18 0.14; C -1.61 -4.64 2.42; Mo 1.88 -5.15 0.10; C 0.60 -0.52 5.47; C -0.78 -0.81 5.43; C -4.57 -1.62 2.72; C 0.03 1.81 5.33; C 1.00 0.81 5.49; C -1.36 1.52 5.28; C -4.75 2.04 2.39; C -1.75 0.19 5.45; C -1.19 5.33 2.41; C 0.74 -5.33 2.87; Mo -3.56 2.57 -4.25; C 1.55 -1.51 5.75; Mo 3.69 -2.56 -4.24; C -1.17 -2.12 5.71; C 0.42 3.13 5.54; C 2.35 1.10 5.86; C -2.32 2.52 5.45; C 5.48 1.89 3.04; C 3.48 -4.71 2.96; C -3.09 -0.10 5.82; C 1.16 -2.84 5.86; C -0.21 -3.14 5.82; Mo -0.85 -1.27 -6.49; C -3.95 4.71 2.60; Mo 0.97 1.28 -6.48; Mo -4.47 -2.56 -4.26; Mo -0.84 -5.12 -4.26; C 2.93 -1.22 5.95; Mo 4.60 2.57 -4.25; Mo -4.48 5.12 0.16; C -2.52 -2.45 5.88; Mo -1.76 1.29 -6.49; C 3.33 0.12 5.99; Mo -5.38 0.01 -4.26; Mo 1.88 -1.28 -6.48; Mo -1.75 5.14 -4.27; C -0.55 4.14 5.51; Mo 1.88 -5.13 -4.26; C -1.92 3.85 5.51; C 4.82 -4.43 2.60; C 1.76 3.43 5.90; C 2.74 2.44 6.03; C -3.49 -1.44 6.00; C -2.18 6.33 2.59; C -3.67 2.23 5.79; C 1.70 -6.34 3.07; C -4.07 0.89 5.94; C -0.61 -4.48 5.90; C 3.09 -6.04 3.16; C 2.13 -3.85 6.05; Mo -3.56 -1.28 -6.50; C 3.92 -2.21 6.03; Mo 0.06 -3.84 -6.49; C -3.54 6.03 2.82; Mo 0.06 3.85 -6.49; Mo 3.69 1.29 -6.48; C -2.93 -3.79 5.87; Mo -3.56 6.41 -2.02; Mo 3.70 -6.42 -2.01; C 4.74 0.41 6.07; C 4.14 2.75 6.10; C 3.52 -3.55 6.13; C -0.16 5.46 5.77; C -4.87 -1.76 6.05; Mo -4.47 1.29 -6.49; Mo -2.67 -3.84 -6.50; Mo -2.66 3.85 -6.50; Mo -4.47 5.14 -4.26; Mo 2.80 -3.85 -6.48; Mo 2.78 3.86 -6.48; Mo 4.61 -1.28 -6.48; C -2.87 4.84 5.80; C 1.73 -5.18 6.05; C 0.35 -5.49 6.05; C 5.33 -1.92 5.96; C 5.14 1.75 6.18; C 5.73 -0.58 5.99; Mo -0.21 0.43 8.31; Mo 0.69 -2.17 8.23; Mo 2.48 0.44 8.27; C 4.06 -7.04 3.07; Mo 0.07 -0.01 -8.72; Mo -2.04 -2.14 8.22; Mo -2.92 0.40 8.23; C 4.52 -4.55 6.06; C -2.48 6.17 5.90; Mo -1.12 2.99 8.30; Mo 1.59 3.01 8.25; Mo 0.97 -2.56 -8.69; Mo -0.85 2.56 -8.72; Mo -2.64 0.01 -8.74; Mo 2.79 0.00 -8.70; C 2.72 -6.18 6.17; Mo 3.41 -2.14 8.30; Mo 1.86 2.56 -8.70; Mo -1.75 -2.56 -8.75; C 4.12 -5.89 6.16; Mo -1.11 -4.72 8.23; Mo -3.82 2.97 8.25; Mo 1.63 -4.74 8.31; Mo -3.56 2.58 -8.73; Mo -3.56 6.42 -6.49; Mo 3.71 -2.55 -8.71; Mo -4.78 -2.12 8.31; Mo 5.23 0.40 8.32; Mo 3.70 -6.42 -6.48; Mo 4.33 2.96 8.34; C -3.45 7.18 6.09; Mo -4.47 -2.57 -8.75; Mo 0.95 5.13 -8.71; Mo -2.03 5.58 8.24; Mo 4.61 2.57 -8.68; Mo -5.35 0.01 -8.71; Mo 1.88 -5.13 -8.66; Mo -1.77 5.13 -8.74; Mo 4.32 -4.69 8.32; Mo -4.48 5.14 -8.71"}, "notes_on_the_results": {"doubts": ["In RPBE+D4, at the interface, the program questioned a state or an energy (dispersion_reference_change)."]}, "run_times": ["r²SCAN+rVV10 stresses of the perfect crystal, for its lattice, in the DFT code (1 atoms): 11 s on 16 vCPUs (AMD EPYC).", "relaxations with the learned potential PET-MAD, which propose the guest's sites, 3 runs (128 to 184 atoms): 155 to 265 s each on 16 vCPUs (AMD EPYC, Intel Xeon).", "r²SCAN+rVV10 relaxation, 3 runs (128 to 184 atoms): 211 to 857 s each on 8 vCPUs (Intel Xeon).", "r²SCAN+rVV10 relaxation, 8 runs (128 to 184 atoms): 394 to 1,358 s each on 16 vCPUs (AMD EPYC, Intel Xeon, Intel Xeon 6975P-C).", "r²SCAN+rVV10 single point, with a search for lower electronic states, in the DFT code, 3 runs (128 to 184 atoms): 582 to 970 s each on 16 vCPUs (Intel Xeon, Intel Xeon 6975P-C).", "rev-vdW-DF2 stresses of the perfect crystal, for its lattice, in the DFT code (1 atoms): 12 s on 16 vCPUs (AMD EPYC).", "rev-vdW-DF2 single point, with a search for lower electronic states, in the DFT code, 7 runs (128 to 185 atoms): 15 to 36 s each on one H100.", "RPBE+D4 stresses of the perfect crystal, for its lattice, in the DFT code (1 atoms): 9 s on 16 vCPUs (AMD EPYC).", "RPBE+D4 single point, with a search for lower electronic states, in the DFT code, 7 runs (128 to 185 atoms): 22 to 36 s each on one H100.", "r²SCAN+rVV10 single point, with a search for lower electronic states, in the DFT code, 9 runs (184 to 185 atoms): 32 to 60 s each on one H100.", "r²SCAN+rVV10 relaxation, 8 runs (184 to 185 atoms): 33 to 66 s each on one H100."]}